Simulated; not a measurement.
{"formula": "C10H14O2", "space_group": "P2_1", "property": "effective masses", "method": {"name": "r²SCAN+rVV10 without spin–orbit coupling or phonons, as the bare bands' conductivity masses, averaged over each edge's carriers at 300 K", "program": "The DFT code and BoltzTraP2 26.3.1"}, "notes": ["A carrier's mass is the harmonic mean over directions.", "The distance to the next band is the least at one k-point, among the states within 0.1 eV of the edge.", "A density-of-states mass gives the effective density of states at 300 K, and can lie under the conductivity mass where a band isn't parabolic.", "Values are capped at 50 mₑ. A heavier mass is only rough, and the interpolation's noise can make it far too light.", "Coordinates of k are in the reciprocal axes of the conventional cell.", "The remaining notes are on the crystal's structure and ground state.", "In a crystal of molecules, the gap in r²SCAN+rVV10 was typically 35 to 45% narrower than by G₀W₀ in our tests."], "structure": {"cell": {"a": 7.006, "b": 6.296, "c": 9.92, "beta": 92.01}, "sites": [["C", "2a", 0.1879, 0, 0.3668], ["C", "2a", 0.1916, 0.2293, 0.4128], ["C", "2a", 0.1965, 0.7497, 0.1679], ["C", "2a", 0.2026, 0.9795, 0.2149], ["C", "2a", 0.2216, 0.8778, 0.9254], ["C", "2a", 0.2306, 0.7147, 0.0205], ["C", "2a", 0.2544, 0.8399, 0.7898], ["C", "2a", 0.2744, 0.5106, 0.9752], ["C", "2a", 0.2948, 0.6349, 0.7468], ["C", "2a", 0.3053, 0.4696, 0.8405], ["H", "2a", 0.0701, 0.3169, 0.3688], ["H", "2a", 0.0575, 0.6814, 0.1924], ["H", "2a", 0.0562, 0.9239, 0.3979], ["H", "2a", 0.085, 0.0702, 0.1675], ["H", "2a", 0.1879, 0.2397, 0.5223], ["H", "2a", 0.189, 0.0383, 0.9568], ["H", "2a", 0.2484, 0.9686, 0.7168], ["H", "2a", 0.2864, 0.3817, 0.0478], ["H", "2a", 0.3024, 0.6579, 0.2272], ["H", "2a", 0.3219, 0.3082, 0.3813], ["H", "2a", 0.3217, 0.7141, 0.5553], ["H", "2a", 0.3357, 0.0546, 0.1847], ["H", "2a", 0.3421, 0.3113, 0.8068], ["H", "2a", 0.4612, 0.9515, 0.4188], ["O", "2a", 0.3266, 0.5872, 0.6158], ["O", "2a", 0.3388, 0.883, 0.4362]], "relaxed_in": "r²SCAN+rVV10", "starting_structure": "a measured one from the Crystallography Open Database"}, "values": {"electron_mass_mₑ": 21, "electron_masses_by_direction_mₑ": {"along b": 9.6, "along a": 29, "along c": "over 50"}, "electron_density_of_states_mass_mₑ": 18, "effective_density_of_conduction_states_at_300_K_per_cm3": 1.9e+21, "conduction_bottom_at": "zone-boundary point k = (0.5, 0, 0)", "distance_to_the_next_conduction_band_eV": 0.0, "hole_mass_mₑ": 27, "hole_masses_by_direction_mₑ": {"along b": 11, "at 19° from a": "over 50", "at 19° from the normal to the ab plane": "over 50"}, "hole_density_of_states_mass_mₑ": 14, "effective_density_of_valence_states_at_300_K_per_cm3": 1.3e+21, "valence_top_at": "zone-boundary point k = (0.5, 0, 0)", "distance_to_the_next_valence_band_eV": 0.0}, "ground_state": {"method": "r²SCAN+rVV10", "program": "dft", "energy_above_hull_meV_per_atom": 120, "magnetic_order": "none"}, "notes_on_the_results": {"notes": ["Electrons, whose edge lies at the zone-boundary point k = (0.5, 0, 0): 9.59 mₑ along b, 28.6 along a and 190 along c, with a harmonic mean of 20.8. Their density-of-states mass, with all bands and valleys, is 18.1 mₑ. At the edge's own wavevector, the next band lies 0.25 eV higher. Among the states within 0.1 eV of the edge, that vertical distance falls to zero.", "Holes, whose edge lies at the zone-boundary point k = (0.5, 0, 0): 10.9 mₑ along b, 70 at 19° from a and 160 at 19° from the normal to the ab plane, with a harmonic mean of 26.6. Their density-of-states mass, with all bands and valleys, is 14.0 mₑ. At the edge's own wavevector, the next band lies 0.25 eV lower. Among the states within 0.1 eV of the edge, that vertical distance falls to zero."], "on_the_method": {"known_error": "We have no test on crystals of molecules or on bands as narrow as its electrons' and holes', whose masses depend strongly on the functional, and whose real carriers often hop as small polarons."}}, "run_times": {"this_property": ["r²SCAN+rVV10 single point with band energies, 7 runs (52 atoms, 24 k-points): from 7 s (bands at 2 k-points) to 53 s (bands at 320 k-points) on 16 vCPUs (AMD EPYC), summing to 3.3 min.", "BoltzTraP2, band interpolation and Boltzmann transport (52 atoms, 5 bands, 464 irreducible k-points): 12 s on 4 vCPUs (AMD EPYC).", "Together these used 53 vCPU-minutes."]}}